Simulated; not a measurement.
{"step": "SiH3CH3* → SiH2CH3* + H*", "face": "tetragonal WSi₂(112)", "about": "Part of a network of reactions for the thermal atomic layer deposition of WSi2 on itself. The slab was cut from the crystal at rev-vdW-DF2's lattice (a = 3.226, c = 7.858 Å), and is 8.4 Å thick, with its lowest 57% of atoms held and Si outermost. In rev-vdW-DF2 it had the lowest surface energy of 19 endings of 9 low-index faces that aren't polar, each in its smallest cell, at chemical potentials midway between those of the film's equilibria with its two neighbouring solids. In rev-vdW-DF2's tests of this slab with Cl, CO and an adatom, a finer k-mesh than the energies' moved an energy of adsorption by up to 0.005 eV (0.3%), a wider cell (where the site was the same) by 0.04 eV (2.4%), and more held layers by 0.09 eV (5.5%), where the percentages are of those energies' mean size. Its outer atoms shift off their symmetric places, in patterns that lie within 0.02 eV a cell of one another. The film is taken to be this form of the crystal, though it may grow in another, or be amorphous.", "method": "Plane-wave PAW DFT in our DFT code. rev-vdW-DF2 made the structures and vibrations, from starts that learned potentials proposed, and r²SCAN+rVV10, optB88-vdW and RPBE are single points on those structures. optB88-vdW is close kin to rev-vdW-DF2, so their agreement shows little, and RPBE has no dispersion, so it binds large fragments too weakly. A star marks what is adsorbed. Each fragment is alone in its cell on a clean face, where a film that grows is crowded and rough. Energies are electronic, with no zero-point energy unless they say so. The slab is W24Si60, with its lowest 48 atoms held, in a cell of 1.24 nm² by 27.5 Å, with a dipole correction. Its k-mesh is 2×2 shifted for structures and 3×3 for energies, which are extrapolated from a Gaussian smearing of 0.2 eV. Each energy had a search for lower electronic states. rev-vdW-DF2's also tested for a magnet, and the other methods have spin only where it found one. Wavenumbers are with the slab held still, so by the reduced mass the stretch of a bond to one of its atoms is too low, by up to about half where that atom is much the lighter. Reactants and products are each at their lowest found, and apart, from runs that aren't among those timed here. For a metal complex that any cycle doses, a whole silane, H2, O2, O3 and N2O, that is only among the forms in which it lands from the gas. Free molecules and solids were relaxed in rev-vdW-DF2 too, in cells and meshes of their own, and each method has one cutoff for them and the slab. Atoms count as bonded within 1.22 times the sum of their covalent radii plus 0.1 Å, and hollows of different stacking aren't told apart.", "search": "The learned potential PET-MAD began 18 scans and 40 guesses with the bonds half made, and refined the lowest, which it also tried at 24 other places. Another learned potential climbed from 32 copies of the lowest tops. DFT tried 4 of the lowest paths, and a lower one may exist. Moves between sites and conformers are taken to be faster than the step. One calculator jumped between all these structures, which is the likely cause of any warning on its trajectory's energy.", "known_errors": ["Against 15 barriers of small molecules on Ru, Rh, Ir and NiAl, derived from measurements (three are those of functionals that match molecular beams, one of them RPBE), the mean absolute error was 0.41 eV (46% of the mean size) in rev-vdW-DF2, 0.50 (55%) in r²SCAN+rVV10, 0.35 (39%) in optB88-vdW and 0.16 (18%) in RPBE. On average rev-vdW-DF2 put the 7 from the gas 0.56 eV (77%) too low, the 5 splittings on the surface 0.29 eV (31%) too low and the 3 recombinations 0.28 eV (22%) too high. In rev-vdW-DF2, 29 differences between them of over 0.2 eV (0.87 on average) were 58% off, and 86% had the right sign. So rev-vdW-DF2 missed our pass mark (0.2 eV and 25%, with differences under 50% off and 85% right in sign). RPBE met it. Trends between faces are barely tested. No measured case had a halogen, a precursor or a large ligand, or was on Mo or a silicide.", "A random 162 steps were searched again on PET-MAD alone, about three times as hard and from another seed. In rev-vdW-DF2 its top was over 0.1 eV lower (about 14% of a typical barrier) in 24, and that much higher in 11. Only 10 of the lower ones were converged saddles that lead to the products, and those were at most 0.5 eV lower.", "As a test of the program alone, VASP made r²SCAN+rVV10 single points on the same structures for 1099 steps of smaller fragments without spin. Its barriers differed from our DFT code's by a mean 0.004 eV (0.6% of their mean size), and by at most 0.03."], "outcome": "The top is a saddle that was converged on DFT's forces, with a negative curvature along its mode. DFT relaxations from its two sides gave the structures before and after it. Those could stop at 0.05 eV/Å, so either may be a shelf and no true minimum.", "top_above_the_reactants_eV": {"rev-vdW-DF2": 0.33, "r²SCAN+rVV10": 0.34, "optB88-vdW": 0.42, "RPBE": 0.47, "range": "0.14 eV, 36% of their mean size (0.09 eV without RPBE)"}, "top_above_the_free_molecule_eV": {"rev-vdW-DF2": 0.01, "r²SCAN+rVV10": 0.02, "optB88-vdW": 0.04, "RPBE": 0.62, "range": "0.61 eV, 354% of their mean size (0.03 eV without RPBE)", "signs": "too near zero to tell"}, "reaction_energy_eV": {"rev-vdW-DF2": -1.17, "r²SCAN+rVV10": -1.35, "optB88-vdW": -1.15, "RPBE": -1.19, "range": "0.20 eV, 16% of their mean size (0.20 eV without RPBE)", "signs": "agree"}, "rates": {"about": "By transition-state theory, at kT/h over the highest in free energy of the top and the two sides, with no tunnelling, diffusion or count of equivalent paths. Where two fragments meet, a constant is per site, and is to be multiplied by both coverages. The adsorbate's atoms vibrate harmonically on a rigid slab, with imaginary modes and those under 50 cm⁻¹ raised to that, which understates the entropy of what is loosely bound.", "°C": [200, 300, 400], "forward": {"rev-vdW-DF2_zero_point_change_to_the_top_eV": -0.08, "rev-vdW-DF2_prefactor_over_the_top_at_300_°C_per_s": "2.7e+11", "log10_rate_constant_per_s": {"rev-vdW-DF2": [8.8, 9.3, 9.6], "r²SCAN+rVV10": [8.7, 9.2, 9.5], "optB88-vdW": [7.9, 8.5, 8.9], "RPBE": [7.3, 8.0, 8.5], "range": [1.5, 1.3, 1.1], "range_without_RPBE": [0.9, 0.8, 0.7]}}, "backward": {"rev-vdW-DF2_zero_point_change_to_the_top_eV": -0.08, "rev-vdW-DF2_prefactor_over_the_top_at_300_°C_per_s": "4.0e+12", "log10_rate_constant_per_s": {"rev-vdW-DF2": [-2.6, 0.1, 2.0], "r²SCAN+rVV10": [-4.6, -1.6, 0.6], "optB88-vdW": [-3.3, -0.5, 1.5], "RPBE": [-4.4, -1.4, 0.7], "range": [2.0, 1.7, 1.4], "range_without_RPBE": [2.0, 1.7, 1.4]}}, "from_the_gas": {"about": "Of an ideal gas that is trapped at every collision, and then either leaves or takes this step, on 15 sites a nm².", "collisions_per_site_and_s_at_10_Pa": [12000.0, 11000.0, 10000.0], "log10_chance_per_collision": {"rev-vdW-DF2": [-2.9, -2.9, -2.8], "r²SCAN+rVV10": [-3.0, -2.9, -2.8], "optB88-vdW": [-3.2, -3.1, -3.0], "RPBE": [-9.4, -8.2, -7.3], "range": [6.5, 5.3, 4.5], "range_without_RPBE": [0.3, 0.2, 0.2]}}}, "in_rev-vdW-DF2": {"apart": {"SiH3CH3*": "no bond to the slab", "SiH2CH3*": "Si to 1 Si", "H*": "H to 1 Si"}, "along_the_path": {"before": {"eV_against_the_top_on_the_structures_mesh": -0.38, "parting_Si5–H7_Å": 1.5, "bonded": "no bond to the slab"}, "top": {"eV_against_the_top_on_the_structures_mesh": 0.0, "parting_Si5–H7_Å": 1.67, "bonded": "Si to 1 Si; H to 1 Si"}, "after": {"eV_against_the_top_on_the_structures_mesh": -0.65, "parting_Si5–H7_Å": 2.81, "bonded": "Si to 2 Si; H to 1 Si (×2)"}}, "at_the_top": {"bonds_to_the_slab_Å": {"Si5–Si(s)": [2.85], "H7–Si(s)": [1.73]}, "own_bonds_Å": {"C1–H2": 1.1, "C1–H3": 1.1, "C1–H4": 1.1, "C1–Si5": 1.88, "Si5–H6": 1.54, "Si5–H7": 1.67, "Si5–H8": 1.51}, "bader_charge_e": -0.21, "bader_charges_e": {"C1": -0.73, "H2": 0.03, "H3": 0.02, "H4": 0.03, "Si5": 2.33, "H6": -0.62, "H7": -0.62, "H8": -0.64}, "work_function_eV": {"clean": 4.63, "with_it": 4.33}, "largest_move_of_a_slab_atom_Å": 0.32, "wavenumbers_cm-1": "207i 58 69 84 121 138 387 488 572 675 722 792 829 875 920 1229 1309 1391 1401 1710 2074 2934 3013 3017", "structure_Å": "C1 0.00 0.00 2.81; H2 -1.00 0.45 2.81; H3 0.24 -0.33 3.83; H4 -0.02 -0.88 2.15; Si5 1.28 1.25 2.24; H6 2.59 0.60 1.78; H7 0.48 2.55 1.56; H8 1.71 2.11 3.40; Si(s) 0.80 0.56 -0.48; Si(s) 0.01 3.17 0.01"}}, "notes": ["SiH3CH3* is taken as it lands from the gas, with no full bond from its Si to the slab. A form with one may be much lower, and may be the one in which it lands on another face.", "In RPBE the reactant lies above the free molecule at this structure, so that method's rates here mean little."], "run_times": ["a search for a fragment's poses with the learned potential PET-MAD (92 atoms): 195 s on 16 vCPUs (AMD EPYC).", "a search for a step's saddles with the learned potential PET-MAD (92 atoms): 1,197 s on 16 vCPUs (AMD EPYC).", "rev-vdW-DF2 search for a saddle and its ends in our DFT code, with the learned potential PET-MAD choosing the steps, 2 runs (92 atoms): 481 to 811 s each on 16 vCPUs (AMD EPYC).", "rev-vdW-DF2 relaxation of a slab in our DFT code (84 atoms): 26 s on 16 vCPUs (AMD EPYC).", "rev-vdW-DF2 single point on a slab in our DFT code, with a search for lower electronic states, 3 runs (84 to 92 atoms): 15 to 298 s each on 16 vCPUs (AMD EPYC).", "r²SCAN+rVV10 single point on a slab in our DFT code, with a search for lower electronic states, 2 runs (84 to 92 atoms): 90 to 145 s each on 16 vCPUs (AMD EPYC).", "optB88-vdW single point on a slab in our DFT code, with a search for lower electronic states, 2 runs (84 to 92 atoms): 30 to 75 s each on 16 vCPUs (AMD EPYC).", "RPBE single point on a slab in our DFT code, with a search for lower electronic states, 2 runs (84 to 92 atoms): 39 to 64 s each on 16 vCPUs (AMD EPYC, Intel Xeon).", "searches for saddles and their ends with a learned potential, and not DFT (92 atoms): 21 s on one shared H100.", "rev-vdW-DF2 force constants of an adsorbate by finite differences in our DFT code, 2 runs (92 atoms): 301 to 476 s each on 16 vCPUs (AMD EPYC)."]}